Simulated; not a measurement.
{"formula": "YPu2F8", "space_group": "C2/m", "property": "magnetic ground state among collinear orders", "method": {"name": "r²SCAN+U (U = 1 eV on Pu)", "program": "dft", "known_error": "Our tests don't give its error for the magnetic order of a compound of Np or Pu, and it can choose the wrong order, or give one to a crystal that really has none."}, "notes": ["The moments are spins alone, and a site's is that within a sphere whose radius is about 0.4 of its atom's shortest bond.", "The values with spin–orbit coupling rest on a further run, with no atom moved and the spins started along c. All the others leave it out. A small change in an actinide's spin doesn't show that the coupling matters little.", "The polarisation is averaged over about 0.1 eV.", "The moments on plutonium are the spins alone, without the orbital moment, which opposes the spin and is usually as large or larger. The real moments on plutonium, and their order, may be quite different, and in many such metals they vanish. With five 5f electrons plutonium's real moment is about 1 μB at most, and with six it is zero, so a larger spin here doesn't mean a larger real moment."], "caution": "Some of these results are doubtful; see the notes after them.", "structure": {"cell": {"a": 12.937, "b": 3.995, "c": 7.38, "beta": 102.61}, "sites": [["Y", "2a", 0, 0, 0], ["Pu", "4i", 0.2347, 0, 0.7332], ["F", "4i", 0.0548, 0, 0.7453], ["F", "4i", 0.1926, 0, 0.0734], ["F", "4i", 0.3069, 0, 0.4475], ["F", "4i", 0.4249, 0, 0.8687]], "relaxed_in": "r²SCAN+U (U = 1 eV on Pu)", "starting_structure": "a calculated one from the Alexandria database"}, "values": {"magnetic_order": "ferromagnetic", "kind_of_order_is_decided_in_this_method": false, "net_moment_μB_per_formula_unit": 11.0, "magnetisation_T": 0.69, "site_moments_μB": {"Pu": 4.79}, "spin_polarisation_at_fermi_level_percent": 100, "whole_band_gap_of_the_insulating_spin_eV": 7.68, "with_spin_orbit": {"sizes_of_spin_moments_μB": {"Pu": 4.63}, "net_spin_moment_μB_per_formula_unit": 10.73}, "without_it_on_the_same_k_points": {"sizes_of_spin_moments_μB": {"Pu": 4.79}, "net_spin_moment_μB_per_formula_unit": 11.0}, "list_of_orders": [{"order": "spins opposed in none of the Pu–Pu pairs at 4.00 Å, none at 4.07 Å, none at 4.36 Å and all at 6.29 Å", "energy_meV_per_magnetic_atom": 0.0}, {"order": "parallel spins", "energy_meV_per_magnetic_atom": 0}, {"order": "spins opposed in none of the Pu–Pu pairs at 4.00 Å, none at 4.07 Å, all at 4.36 Å and all at 6.29 Å", "energy_meV_per_magnetic_atom": 0.1}, {"order": "spins opposed in none of the Pu–Pu pairs at 4.00 Å, none at 4.07 Å, all at 4.36 Å and none at 6.29 Å", "energy_meV_per_magnetic_atom": 0.2}, {"order": "spins opposed in all of the Pu–Pu pairs at 4.00 Å, half at 4.07 Å, half at 4.36 Å and none at 6.29 Å", "energy_meV_per_magnetic_atom": 9.0}]}, "ground_state": {"method": "r²SCAN+U", "program": "dft", "energy_above_hull_meV_per_atom": 117}, "notes_on_the_results": {"notes": ["By their coarse meshes of k-points, the list's energies can be several meV off.", "The lowest calculated mixture of competing phases rests on the fitted energy of Pu, with which that metal's compounds can be off by 1 eV for each of its atoms. Alloys and other metal-rich compounds of Pu are left out in r²SCAN+U, and one of them might lower the mixture.", "The magnetic order is undecided, since the lowest states are too close to rank with confidence. One of them has opposed spins and no net moment, and the values are for another.", "This is the lowest state found from 13 collinear starts. The list's distances and energies, per Pu, are from rougher runs with fewer k-points, on the structure relaxed from parallel spins. With the full k-points, and relaxed only where that promised a gain, the best other state lies within 0.1 meV per Pu of it. The list leaves out further states, from +2.1 up.", "The electrons with a U may settle in several states, and this is the lowest that a search found in this cell.", "The ground state's Fermi level lies about 0.1 eV above a gap of about 0.8 eV, with 1 electron between them for every 11 atoms, and about 0.2 eV below a gap of about 0.5 eV, with 1 hole between them for every 11 atoms. It is a half-metal, with its gap in the minority spin.", "The crystal comes out as a metal with its U, which suits insulators: a U favours moments, and an order of charges or orbitals that would open a gap can be missed."]}}